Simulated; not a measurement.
{"formula": "Ti4RuZn3", "space_group": "P4/mmm", "property": "optical response and colour of a metal", "method": {"name": "r²SCAN", "program": "dft", "known_error": "In our tests on 21 metals, its reflectance near 633 nm missed the measured one by 4 percentage points in the median, but by 19 to 28 in copper, TiN and AuAl₂, and in an earlier test by 38 in VN."}, "notes": ["The spectrum is that of independent particles, without local fields or spin–orbit coupling. The free electrons' damping isn't calculated, but taken as 0.1 eV. The transitions between bands are smeared by 0.1 eV, and their lifetimes, which would smooth peaks and dips, are left out.", "A reflectance is a flat surface's at normal incidence, and the colour is that of its mirror reflection in daylight. They and ε are means over polarisations. The film is free-standing and has that mean ε, and the sunlight is AM1.5G. The sphere is far smaller than the wavelength, and a value for a range is a mean over photon energy.", "These are the figures of the magnetic order that is given, and can change much with that order. The plasma energy and colour can be far off if the moments are false.", "The lowest plasmon is taken as the first energy at which ε₁ rises through zero with an ε₂ under 2, or under 5 if that zero is sharp. The strongest peak of energy loss can lie far higher. Over 8 eV ε₁ often grazes zero, so the plasmon can be many eV wide, and another zero could have counted. Its energy hasn't been tested against measurement."], "caution": "The crystal's structure or ground state is in some doubt; see the notes after the results.", "structure": {"cell": {"a": 3.1, "c": 12.503}, "sites": [["Ti", "2g", 0, 0, 0.1199], ["Ti", "2g", 0, 0, 0.3734], ["Ru", "1c", 0.5, 0.5, 0], ["Zn", "1d", 0.5, 0.5, 0.5], ["Zn", "2h", 0.5, 0.5, 0.2468]], "relaxed_in": "r²SCAN", "starting_structure": "a calculated one from the Alexandria database"}, "values": {"unscreened_plasma_energy_of_free_electrons_eV": 1.95, "polarisation_of_plasmon_and_onset": "none, as they are those of the mean ε", "lowest_plasmon_eV": 14.84, "interband_onset_eV": null, "reflectance_percent": {"450 nm": 48, "550 nm": 53, "633 nm": 56, "650 nm": 57}, "permittivity_at_633_nm": {"ε1": 0.96, "ε2": 24}, "interband_ε2": {"0.5 eV": 47, "0.75 eV": 38, "1 eV": 33, "1.25 eV": 30, "1.5 eV": 31, "2 eV": 23, "3 eV": 16, "5 eV": 6.6}, "colour_CIELAB": {"L*": 78, "a*": 0, "b*": 5, "C*": 5}, "sunlight_absorbed_by_an_opaque_piece_percent": 45, "daylight_through_a_10_nm_film_percent": 21, "width_of_hyperbolic_range_eV": 0.0, "absorption_of_a_small_sphere_in_water_um2_per_um3": {"400 to 700 nm": 13, "700 to 1350 nm": 3.8}, "mean_interband_ε2_from_800_to_2500_nm": 34}, "ground_state": {"method": "r²SCAN", "program": "dft", "energy_above_hull_meV_per_atom": 35, "magnetic_order": "antiferromagnetic", "kind_of_order_is_decided_in_this_method": false}, "notes_on_the_results": {"notes": ["The free electrons' plasma energy is 1.95 eV (1.9 across c and 2.0 along c). The mean ε₁ first rises through zero at 0.22 eV, but with an ε₂ of 111 that is too damped to count as a plasmon. The lowest zero that is sharp, or has little loss, is the plasmon at 14.84 eV.", "Up to 8 eV, the mean ε₂ of the transitions between bands has local peaks of 9.1 at 5.4 eV and 10 at 7.0 eV. It is already over 1 at 0.3 eV, the lowest energy that is looked at, so no onset is given. A clear window, in which it stays under 1 just above the plasmon, is looked for only where the plasmon lies under 5 eV.", "At 633 nm, by axis, ε is −0.31 + 24i across c and 3.5 + 24i along c. Depending on the polarisation, it reflects 57% across c and 54% along c, a contrast of 3 points.", "Between 0.5 and 5 eV, a small sphere of it in water absorbs with its most prominent peak at 4.92 eV, where its cross-section for each volume is 69 μm² per μm³ and ε is −1.5 + 6.6i for the polarisation that absorbs most. The sphere's plasmon needs ε₁ near −3.5 and a small ε₂.", "From 6.19 eV to 6.90 eV, ε₁ is negative for one polarisation and positive for another, and that is the widest of several such stretches. But to count as hyperbolic it has to be larger in size than ε₂ in both, and no such range is 0.05 eV wide. Within that stretch it comes nearest at 6.80 eV, where ε is 1.5 + 9.3i across c and −1.4 + 7.4i along c.", "The remaining notes are on the crystal's structure and ground state.", "The magnetic order is undecided, since the lowest states are too close to rank with confidence. Only some starts reach its moments, and DFT often gives such a metal moments that the real one lacks, so this one's may not be real."]}, "run_times": {"this_property": ["r²SCAN single point with independent-particle optics (8 atoms, 726 k-points, 363-point k-mesh for the optics, 114 bands, k·p interpolation between the k-points, spin-polarised): 3.0 min on 4 vCPUs (AMD EPYC)."]}}